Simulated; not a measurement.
{"formula": "CaMg2Bi2", "space_group": "P-3m1", "property": "self-trapping of a carrier as a small polaron", "of": {"carrier": "hole"}, "method": {"name": "r²SCAN+rVV10 supercell at one k-point, searched from several distortions in PBEsol, with the carrier's self-interaction avoided by taking its energy from an orbital of the distorted, neutral cell and its forces from a run with a twentieth of it", "program": "VASP 6.6.1, with our DFT code for the permittivities", "known_error": "In 34 cases in oxides and halides, of which only three were free holes, it agreed with measurement on whether a carrier traps itself."}, "notes": ["A starting distortion around a single atom was calculated for Bi, and for no other element.", "The values leave out spin–orbit coupling.", "The remaining notes are on the crystal's structure and ground state.", "The ground state's two gaps alone don't show whether spin–orbit coupling has inverted the bands.", "Without spin–orbit coupling, the gap in r²SCAN+rVV10 of a compound of Pb, Bi or Po can be far wider than the real one, as it is in PbTe and Bi₂Te₃.", "With spin–orbit coupling a gap in r²SCAN+rVV10 is usually too narrow, unless the bands are inverted, so it needn't be nearer the real one than the gap without."], "structure": {"cell": {"a": 4.735, "c": 7.652}, "sites": [["Ca", "1a", 0, 0, 0], ["Mg", "2d", "1/3", "2/3", 0.3715], ["Bi", "2d", "1/3", "2/3", 0.7591]], "relaxed_in": "r²SCAN+rVV10", "starting_structure": "a measured one from the Crystallography Open Database"}, "values": {"trapping_energy_eV": 0.0}, "ground_state": {"method": "r²SCAN+rVV10", "program": "our DFT code", "energy_above_hull_meV_per_atom": 0, "magnetic_order": "none"}, "notes_on_the_results": {"notes": ["The supercell has 50 atoms, and its images lie 11.2 Å apart. In that cell, at one mean-value k-point, away from Γ, VASP relaxed one starting distortion with PBEsol, in which it never bound the hole, and then that one with r²SCAN+rVV10. In r²SCAN+rVV10, at that k-point, the undistorted cell's highest filled orbital is 93% on Bi, counting only what lies within spheres about the atoms.", "No self-trapped hole was found. From the likeliest starting structure it spread too far to count as localised in both functionals, even when the forces that it exerts on the atoms were artificially increased. So the trapping energy is given as 0. A large polaron, wider than the cell, isn't ruled out."]}, "run_times": {"this_property": ["Our DFT code, r²SCAN single point, 2 runs (5 atoms): 6 s (75 k-points) and 9 s (288 k-points) on 4 vCPUs (Intel Xeon).", "Our DFT code, r²SCAN single point with band energies, 2 runs (5 atoms, 75 k-points): 6 s (bands at 25 k-points) and 10 s (bands at 68 k-points) on 4 vCPUs (Intel Xeon).", "Our DFT code, r²SCAN DFPT Γ-point phonons, permittivity and Born charges with their ground state (5 atoms, 196 k-points, further k-points of its own for the field's response): 39 s on 16 vCPUs (AMD EPYC)."]}}